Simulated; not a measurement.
{"formula": "KLi3PbO4", "space_group": "P-1", "property": "large polarons", "method": {"name": "r²SCAN, by Fröhlich's model and Feynman's solution of it, from the band masses, the Born charges and the vibrations at Γ", "program": "dft", "known_error": "In our tests on six simple semiconductors and halides, the electrons' coupling lay within 20% of the value that follows from measurements in five (listed by Devreese, arXiv:cond-mat/0004497) and was half of it in CuCl (whose measured phonon we took from memory), and holes, edges of d or f bands and compounds of Pb, Bi or Po weren't tested."}, "notes": ["Spin–orbit coupling is left out. Where an edge is made of the levels of Pb, other than s levels, it can change that carrier's mass severalfold, and the other values change with the mass.", "Masses are in electron masses, at the polar phonons' energy from each band edge, and α is the Fröhlich coupling. The model leaves out short-range forces, which can trap a carrier whatever its α.", "Here k is in the reciprocal vectors of the cell that is given.", "The remaining notes are on the crystal's structure and ground state.", "The gap in r²SCAN is typically 20 to 30% too narrow, by our tests."], "caution": "Some of these results are doubtful; see the notes after them.", "structure": {"cell": {"a": 5.934, "b": 5.919, "c": 6.942, "alpha": 71.9, "beta": 73.08, "gamma": 88.25}, "sites": [["K", "2i", 0.011, 0.4888, 0.25], ["Li", "2i", 0.1279, 0.0514, 0.0927], ["Li", "2i", 0.1644, 0.0661, 0.5531], ["Li", "2i", 0.4607, 0.6834, 0.8452], ["Pb", "2i", 0.4936, 0.2435, 0.7037], ["O", "2i", 0.1719, 0.8807, 0.3657], ["O", "2i", 0.2328, 0.9397, 0.8327], ["O", "2i", 0.3281, 0.3446, 0.9702], ["O", "2i", 0.3615, 0.3622, 0.4353]], "relaxed_in": "r²SCAN", "starting_structure": "a measured one from the Crystallography Open Database"}, "values": {"electron_frohlich_coupling": 2.01, "electron_polaron_binding_meV": 121, "electron_polaron_mass_m_e": 0.78, "hole_frohlich_coupling": null, "hole_polaron_binding_meV": null, "hole_polaron_mass_m_e": null, "mean_longitudinal_polar_phonon_meV": 59}, "ground_state": {"method": "r²SCAN", "program": "dft", "energy_above_hull_meV_per_atom": 0, "magnetic_order": "none"}, "notes_on_the_results": {"notes": ["ε∞ is 3.58 and ε₀ is 9.71, and 1/ε∞ − 1/ε₀, as a mean over directions, is 0.176. The longitudinal polar modes that screen most lie between 29 and 81 meV.", "Electrons, at Γ: the conductivity mass is 0.53, and α uses ⟨√m⟩² = 0.53. Summed over the polar modes, α is 2.01, and with a mean phonon of 59 meV the length √(ħ/2mω) is 11.1 Å. The polaron is bound by 121 meV, and its mass is 0.78.", "Holes, at a point near k = (0.14, −0.14, 0.27): the conductivity mass is 4.1, and α uses ⟨√m⟩² = 5.6. Summed over the polar modes, α is 6.45, and with a mean phonon of 59 meV the length √(ħ/2mω) is 3.4 Å. The polaron is bound by 431 meV, and its mass is 200. With the band's anisotropy, the coupling is taken to add to the polaron's mass as α = 8.65 would in a round band. By direction and band, the masses run from about 1.9 to 16 or more, so one mass stands for them only roughly. The polaron's binding and mass are unsure, since so strongly coupled a carrier may well trap itself and hop, which a large polaron's model doesn't describe. None of these numbers for the holes counts as a value, since in r²SCAN another valley at the zone-boundary point k = (0, 0.5, 0.5), or a flat stretch of the band, lies within 0.05 eV of their edge, and the model leaves that out."]}, "run_times": {"this_property": ["r²SCAN DFPT Γ-point phonons, permittivity and Born charges with their ground state (18 atoms, 72 k-points, further k-points of its own for the field's response): 92 s on 16 vCPUs (Intel Xeon).", "r²SCAN single point with band energies, 3 runs (18 atoms, 48 k-points): from 9 s (bands at 30 k-points) to 19 s (bands at 393 k-points) on 16 vCPUs (Intel Xeon), summing to 39 s.", "r²SCAN single point with band energies, 3 runs (18 atoms, 48 k-points): from 11 s (bands at 1 k-point) to 19 s (bands at 22 k-points) on 4 vCPUs (Intel Xeon), summing to 47 s.", "Together these used 38 vCPU-minutes."]}}